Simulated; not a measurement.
{"formula": "Zr2CoCu", "space_group": "Amm2", "property": "altermagnetism and spin splitting", "method": {"name": "r²SCAN", "program": "dft", "known_error": "Its classing of a given order agreed with a second analysis for all 137 antiferromagnets in our tests, so it is as sure as the calculated order and structure."}, "notes": ["The remaining notes are on the crystal's structure and ground state.", "r²SCAN puts the magnetic metals Cr, Fe and Co too low in energy beside many of their compounds, so one that has been made can seem unstable, most of all where that element is among its competing phases.", "r²SCAN can give a metal moments that are too large, or that the real one lacks, and can choose the wrong order."], "caution": "The crystal's structure or ground state is in some doubt; see the notes after the results.", "values": {"is_altermagnet": false, "largest_spin_moment_within_a_sphere_μB": 1.12}, "structure": {"cell": {"a": 4.171, "b": 3.255, "c": 10.025}, "sites": [["Zr", "2a", 0, 0, 0], ["Zr", "2b", 0.5, 0, 0.28], ["Co", "2a", 0, 0, 0.7227], ["Cu", "2b", 0.5, 0, 0.5598]], "relaxed_in": "r²SCAN", "starting_structure": "a calculated one, made by putting other elements into a structure from the Materials Project or the Crystallography Open Database and relaxing it with the learned potential PET-OMat"}, "ground_state": {"method": "r²SCAN", "program": "dft", "energy_above_hull_meV_per_atom": 44, "magnetic_order": "antiferromagnetic"}, "notes_on_the_results": {"notes": ["In the calculated order, spins are parallel out to 3.25 Å, and opposed in all of the Co–Co pairs at 4.17 Å and in all at 5.27 Å. The real crystal's pattern can be another.", "It isn't an altermagnet, since a translation takes one spin's atoms to the other's, which makes the two spins' bands the same at every k-point. None of the orders that were searched is one.", "The remaining notes are on the crystal's structure and ground state.", "Another structure of this formula, one from OQMD in space group P2_1/m, lies 5 meV per atom below the crystal."]}}